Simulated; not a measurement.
{"material": "amorphous TaYO₄ on GaSb", "family": "amorphous insulators on silicon, germanium and other cubic channels", "design": {"channel": "GaSb", "host": "Y", "guest": "Ta", "share": 0.5, "nitrogen": 0}, "what": "one periodic stack of amorphous TaYO₄ and GaSb(001), with two interfaces", "formula": "Ga48Ta25Y25O112Sb40", "method": "A stack is periodic, with two abrupt interfaces on GaSb(001), and has no native oxide, interlayer, hydrogen or fixed charge. Both of the channel's faces end in Ga. The insulator has just enough extra anions to take the electrons of the faces' cut bonds. The insulator was melted and quenched between the faces by the learned potential PET-MAD, with every mass set to 25 u, under restraints that keep the channel whole, its back bonds free of anions, the anions apart and the film unpolarised. Then r²SCAN relaxed it for up to about eight steps at one k-point, with the channel's inner planes held, and lined up the two sides by the potentials at their atoms. The insulator's edges are medians over 6 cells of the glass alone, which PET-MAD quenched and r²SCAN relaxed. They are from PBE0 with 1/ε∞ of exact exchange, in one snapshot of PET-MAD's zero-point and 300 K vibrations. The channel's edges are HSE06's at r²SCAN's lattice, with the valence edge raised as spin–orbit coupling raises r²SCAN's. The code is our DFT code, but for the channel's lattice and spin–orbit shift and the glass's ε∞, which are VASP's.", "check_against_measurements": {"summary": "This method failed its check, against internal photoemission from one group on 12 channels and photoemission from seven groups on silicon. Between channels, a change in the insulator's conduction edge over the channel's valence edge was 0.68 eV off (root mean square), where 0.5 was allowed and predicting no change gives 0.70. A change of insulator was 0.69 eV off for electrons, against 0.64, and 0.87 for holes, against 0.92. Without silica, both were about twice as far off as predicting no change. Against internal photoemission, the conduction edges of insulators other than silica lay 0.5 eV too low on silicon, on average, and 0.5 eV too high on germanium. Barriers for holes were 0.7 eV too high on average, and Al₂O₃'s and HfO₂'s on silicon 0.9 to 2.3 eV too high. Nine of the alloy channels weren't compared, SiGe among them. The channel's gap, which the barrier for electrons subtracts, is unchecked, as are the density, the permittivity and the bonds.", "properties": {}}, "caveats": ["The potential feels no long-range field, and it sets where the ions near the interface end up, and so the interface's dipole. Melting eight pairs again in r²SCAN moved their mean barriers by up to 0.7 eV, and the standard errors leave that out.", "A stack has a gap if r²SCAN gives it over 0.3 eV at its one k-point. The others are averaged in, and the mean is unsound if they are the majority.", "By our own rule, a cell is partly crystallised if its cations' strongest Bragg peak is over half a perfect crystal's. Glassy ones have 0.15 to 0.4 of it, and some lie between.", "The hybrid's gaps of these glasses can miss those of real films by about 2 eV either way. Silica's is 9.9 eV against a measured 8.9 (Afanas'ev and Stesmans, 2000)."], "this_stack": {"electron_barrier_ev": 1.584, "hole_barrier_ev": 3.828, "r2scan_gap_at_one_k_point_ev": 1.043}, "mean_of_all_stacks": {"electron_barrier_ev": 1.841, "hole_barrier_ev": 3.574, "percent_with_a_gap": 100.0}, "partly_crystallised": false, "strongest_bragg_peak_of_the_cations": 0.198, "mean_atom_of_the_channel_faces": {"bonds_to_insulator_anions": 2.188, "bonds_to_insulator_cations": 0.0, "bonds_along_the_face": 0.0, "share_with_under_four_bonds": 0.0}, "largest_force_left_ev_angstrom": 0.726, "quench_ps": 13.8, "structure_from_learned_potential": {"lattice_angstrom": [[12.272, 0.0, 0.0], [0.0, 12.272, 0.0], [0.0, 0.0, 33.186]], "sites_fractional": [["Ga", 0.0056, 0.9362, 0.4794], ["Ga", 0.2623, 0.2788, 0.4617], ["Ga", 0.9601, 0.4673, 0.4569], ["Ga", 0.2858, 0.7597, 0.4604], ["Ga", 0.4496, 0.9873, 0.4796], ["Ga", 0.7826, 0.2612, 0.4572], ["Ga", 0.4671, 0.4714, 0.472], ["Ga", 0.7911, 0.7588, 0.4635], ["Sb", 0.1161, 0.3697, 0.414], ["Sb", 0.3742, 0.1254, 0.4204], ["Sb", 0.1271, 0.8657, 0.4176], ["Sb", 0.3911, 0.6171, 0.4171], ["Sb", 0.6159, 0.3672, 0.4207], ["Sb", 0.8954, 0.1134, 0.4172], ["Sb", 0.6266, 0.8844, 0.4293], ["Sb", 0.8704, 0.619, 0.4108], ["Ga", 0.9947, 0.2423, 0.3679], ["Ga", 0.2473, 0.0, 0.3721], ["Ga", 0.0011, 0.7484, 0.3693], ["Ga", 0.249, 0.5016, 0.3713], ["Ga", 0.4989, 0.2456, 0.371], ["Ga", 0.7498, 0.0037, 0.3743], ["Ga", 0.5131, 0.7581, 0.3738], ["Ga", 0.7374, 0.4923, 0.3703], ["Sb", 0.125, 0.125, 0.3236], ["Sb", 0.375, 0.375, 0.3236], ["Sb", 0.125, 0.625, 0.3236], ["Sb", 0.375, 0.875, 0.3236], ["Sb", 0.625, 0.125, 0.3236], ["Sb", 0.875, 0.375, 0.3236], ["Sb", 0.625, 0.625, 0.3236], ["Sb", 0.875, 0.875, 0.3236], ["Ga", 0.0, 0.0, 0.2773], ["Ga", 0.25, 0.25, 0.2773], ["Ga", 0.0, 0.5, 0.2773], ["Ga", 0.25, 0.75, 0.2773], ["Ga", 0.5, 0.0, 0.2773], ["Ga", 0.75, 0.25, 0.2773], ["Ga", 0.5, 0.5, 0.2773], ["Ga", 0.75, 0.75, 0.2773], ["Sb", 0.125, 0.375, 0.2311], ["Sb", 0.375, 0.125, 0.2311], ["Sb", 0.125, 0.875, 0.2311], ["Sb", 0.375, 0.625, 0.2311], ["Sb", 0.625, 0.375, 0.2311], ["Sb", 0.875, 0.125, 0.2311], ["Sb", 0.625, 0.875, 0.2311], ["Sb", 0.875, 0.625, 0.2311], ["Ga", 0.0, 0.25, 0.1849], ["Ga", 0.25, 0.0, 0.1849], ["Ga", 0.0, 0.75, 0.1849], ["Ga", 0.25, 0.5, 0.1849], ["Ga", 0.5, 0.25, 0.1849], ["Ga", 0.75, 0.0, 0.1849], ["Ga", 0.5, 0.75, 0.1849], ["Ga", 0.75, 0.5, 0.1849], ["Sb", 0.125, 0.125, 0.1387], ["Sb", 0.375, 0.375, 0.1387], ["Sb", 0.125, 0.625, 0.1387], ["Sb", 0.375, 0.875, 0.1387], ["Sb", 0.625, 0.125, 0.1387], ["Sb", 0.875, 0.375, 0.1387], ["Sb", 0.625, 0.625, 0.1387], ["Sb", 0.875, 0.875, 0.1387], ["Ga", 0.0032, 0.9982, 0.0916], ["Ga", 0.2535, 0.2489, 0.0934], ["Ga", 0.0026, 0.4987, 0.0924], ["Ga", 0.2526, 0.7451, 0.0927], ["Ga", 0.4997, 0.004, 0.0932], ["Ga", 0.7523, 0.2478, 0.0894], ["Ga", 0.5095, 0.4835, 0.0878], ["Ga", 0.7437, 0.7566, 0.0959], ["Sb", 0.1337, 0.3731, 0.0458], ["Sb", 0.3836, 0.133, 0.0476], ["Sb", 0.1236, 0.8651, 0.0464], ["Sb", 0.3762, 0.6188, 0.0465], ["Sb", 0.6273, 0.3485, 0.0354], ["Sb", 0.8892, 0.1265, 0.0426], ["Sb", 0.6368, 0.8901, 0.0494], ["Sb", 0.866, 0.6283, 0.0537], ["Ga", 0.0443, 0.2246, 0.9976], ["Ga", 0.2389, 0.0145, 0.0098], ["Ga", 0.9587, 0.7723, 0.0065], ["Ga", 0.239, 0.5137, 0.9972], ["Ga", 0.4983, 0.202, 0.9784], ["Ga", 0.7874, 0.9771, 0.9989], ["Ga", 0.519, 0.7467, 0.0122], ["Ga", 0.7817, 0.4819, 0.0041], ["Ta", 0.3908, 0.626, 0.6687], ["O", 0.5091, 0.3829, 0.7417], ["Y", 0.4917, 0.0156, 0.6911], ["Y", 0.9285, 0.2648, 0.8887], ["O", 0.5052, 0.8671, 0.9019], ["Ta", 0.524, 0.9309, 0.8507], ["O", 0.0969, 0.4074, 0.6349], ["O", 0.8854, 0.0992, 0.7246], ["Y", 0.9535, 0.6669, 0.5315], ["Ta", 0.9789, 0.0042, 0.8616], ["O", 0.494, 0.6355, 0.9287], ["Ta", 0.2562, 0.9744, 0.8067], ["Ta", 0.6313, 0.8512, 0.7704], ["O", 0.2023, 0.1315, 0.5842], ["Ta", 0.9917, 0.0419, 0.7581], ["O", 0.469, 0.4182, 0.6531], ["O", 0.6834, 0.7619, 0.6269], ["O", 0.2425, 0.9451, 0.7528], ["O", 0.0448, 0.5446, 0.4935], ["O", 0.6561, 0.3756, 0.5747], ["Y", 0.0898, 0.5936, 0.6575], ["O", 0.1398, 0.1099, 0.9886], ["O", 0.1406, 0.4184, 0.8563], ["O", 0.0418, 0.2178, 0.6779], ["Y", 0.0742, 0.1304, 0.5387], ["O", 0.5743, 0.8719, 0.718], ["Ta", 0.9853, 0.8405, 0.6067], ["O", 0.6866, 0.4911, 0.7323], ["Y", 0.3477, 0.2012, 0.554], ["Ta", 0.9807, 0.3503, 0.6743], ["O", 0.9095, 0.5767, 0.7611], ["O", 0.8762, 0.1517, 0.5783], ["O", 0.8861, 0.9177, 0.6464], ["O", 0.4504, 0.3796, 0.8883], ["O", 0.7224, 0.742, 0.9058], ["O", 0.4145, 0.0551, 0.8898], ["O", 0.2659, 0.5404, 0.6616], ["O", 0.6972, 0.5954, 0.5822], ["O", 0.7186, 0.2569, 0.765], ["O", 0.2867, 0.1179, 0.8098], ["Y", 0.5523, 0.1728, 0.7763], ["Ta", 0.4604, 0.4849, 0.9319], ["O", 0.9873, 0.69, 0.96], ["Ta", 0.4187, 0.212, 0.889], ["O", 0.2824, 0.9831, 0.954], ["O", 0.9961, 0.4256, 0.9066], ["O", 0.7658, 0.6696, 0.5094], ["O", 0.2649, 0.9097, 0.6007], ["O", 0.7513, 0.2674, 0.8903], ["Y", 0.7232, 0.8781, 0.6704], ["O", 0.7332, 0.0557, 0.9551], ["Ta", 0.5754, 0.5453, 0.7698], ["Y", 0.91, 0.7407, 0.7358], ["Y", 0.8222, 0.42, 0.7719], ["O", 0.2212, 0.2075, 0.5079], ["Ta", 0.0756, 0.5428, 0.7593], ["O", 0.1145, 0.5169, 0.9625], ["O", 0.3213, 0.9885, 0.6799], ["O", 0.9554, 0.6107, 0.8876], ["O", 0.0541, 0.1649, 0.8605], ["O", 0.8597, 0.0907, 0.8882], ["O", 0.018, 0.9007, 0.7376], ["O", 0.6104, 0.694, 0.7698], ["O", 0.0616, 0.2475, 0.9404], ["O", 0.0535, 0.9761, 0.9097], ["O", 0.4898, 0.5722, 0.7101], ["O", 0.606, 0.8194, 0.83], ["Y", 0.9573, 0.0817, 0.6404], ["Ta", 0.7579, 0.1937, 0.7123], ["Ta", 0.6563, 0.634, 0.9343], ["O", 0.5115, 0.4352, 0.9782], ["Y", 0.5125, 0.4762, 0.5866], ["Y", 0.1802, 0.8586, 0.6974], ["O", 0.9205, 0.0456, 0.8059], ["O", 0.8997, 0.342, 0.6237], ["O", 0.538, 0.874, 0.5642], ["O", 0.2412, 0.6879, 0.5087], ["O", 0.4357, 0.5296, 0.7909], ["Ta", 0.0091, 0.5004, 0.8484], ["O", 0.1182, 0.9597, 0.8296], ["O", 0.7749, 0.859, 0.756], ["O", 0.6761, 0.5206, 0.6551], ["O", 0.1062, 0.1438, 0.7617], ["Ta", 0.7749, 0.6281, 0.6331], ["O", 0.796, 0.565, 0.9524], ["O", 0.3313, 0.4046, 0.4867], ["Ta", 0.9985, 0.429, 0.584], ["O", 0.8635, 0.3317, 0.7127], ["O", 0.8887, 0.5001, 0.5547], ["O", 0.6457, 0.0936, 0.72], ["O", 0.4504, 0.6295, 0.6182], ["O", 0.735, 0.1768, 0.5011], ["O", 0.5173, 0.2255, 0.8412], ["Ta", 0.5879, 0.429, 0.6892], ["Y", 0.1792, 0.3786, 0.9185], ["O", 0.3137, 0.3286, 0.7954], ["O", 0.1021, 0.5451, 0.5753], ["O", 0.5363, 0.5077, 0.5193], ["O", 0.9215, 0.812, 0.488], ["O", 0.1258, 0.9713, 0.5115], ["O", 0.4285, 0.136, 0.7339], ["Y", 0.201, 0.521, 0.5192], ["O", 0.8704, 0.8665, 0.9759], ["Y", 0.1625, 0.2578, 0.8184], ["O", 0.8415, 0.3918, 0.4799], ["Ta", 0.7969, 0.0766, 0.5368], ["Ta", 0.2518, 0.0406, 0.6293], ["O", 0.2627, 0.2373, 0.8812], ["O", 0.123, 0.0103, 0.6618], ["O", 0.3787, 0.9007, 0.8292], ["Y", 0.2609, 0.153, 0.7189], ["O", 0.9188, 0.4309, 0.9855], ["Ta", 0.9652, 0.5362, 0.9471], ["O", 0.5714, 0.205, 0.9224], ["O", 0.5128, 0.045, 0.9717], ["O", 0.6601, 0.2961, 0.6776], ["Y", 0.7248, 0.4865, 0.5271], ["Y", 0.7375, 0.2537, 0.6092], ["O", 0.8868, 0.4077, 0.8392], ["Ta", 0.5396, 0.0141, 0.5829], ["O", 0.3532, 0.8738, 0.49], ["O", 0.6368, 0.032, 0.8694], ["O", 0.3634, 0.3629, 0.5822], ["O", 0.276, 0.1886, 0.6554], ["O", 0.7966, 0.1465, 0.6582], ["O", 0.8121, 0.7135, 0.6831], ["O", 0.0492, 0.3214, 0.5517], ["O", 0.2936, 0.339, 0.7127], ["O", 0.5662, 0.9904, 0.7919], ["O", 0.0404, 0.4076, 0.7868], ["O", 0.8687, 0.7422, 0.5892], ["Y", 0.1691, 0.1022, 0.9224], ["O", 0.7526, 0.9332, 0.5424], ["O", 0.5932, 0.9801, 0.6375], ["Y", 0.6237, 0.3704, 0.863], ["O", 0.2312, 0.5257, 0.7555], ["O", 0.9272, 0.052, 0.5064], ["O", 0.0463, 0.4646, 0.7064], ["O", 0.4335, 0.8301, 0.9787], ["O", 0.918, 0.559, 0.6361], ["O", 0.908, 0.8732, 0.8587], ["O", 0.4636, 0.0662, 0.5287], ["O", 0.0665, 0.7792, 0.5618], ["O", 0.3756, 0.2299, 0.9456], ["O", 0.6261, 0.4926, 0.9085], ["Ta", 0.705, 0.1214, 0.9066], ["Ta", 0.431, 0.9464, 0.9441], ["Y", 0.8922, 0.7815, 0.9123], ["O", 0.3225, 0.752, 0.6839], ["O", 0.0747, 0.7759, 0.6468], ["Y", 0.6863, 0.7726, 0.5604], ["O", 0.659, 0.1136, 0.5752], ["O", 0.0787, 0.6752, 0.7215], ["O", 0.0181, 0.9826, 0.5886], ["O", 0.6607, 0.4751, 0.8099], ["Ta", 0.349, 0.4229, 0.7565], ["O", 0.6347, 0.6756, 0.9879], ["Y", 0.2862, 0.3612, 0.6442], ["O", 0.4136, 0.0828, 0.6064], ["O", 0.069, 0.6089, 0.8133], ["O", 0.3081, 0.4786, 0.947], ["Y", 0.2247, 0.852, 0.5415]]}, "structure_after_r2scan": {"lattice_angstrom": [[12.272, 0.0, 0.0], [0.0, 12.272, 0.0], [0.0, 0.0, 33.186]], "sites_fractional": [["Ga", 0.989, 0.95, 0.4755], ["Ga", 0.2574, 0.2825, 0.4601], ["Ga", 0.957, 0.4784, 0.4537], ["Ga", 0.283, 0.7632, 0.4567], ["Ga", 0.4478, 0.9899, 0.4749], ["Ga", 0.7797, 0.2718, 0.4551], ["Ga", 0.4633, 0.4745, 0.4681], ["Ga", 0.7807, 0.7633, 0.4597], ["Sb", 0.1124, 0.3744, 0.4132], ["Sb", 0.3689, 0.1296, 0.4189], ["Sb", 0.1225, 0.867, 0.417], ["Sb", 0.3895, 0.6211, 0.4147], ["Sb", 0.6114, 0.368, 0.419], ["Sb", 0.8925, 0.1179, 0.4179], ["Sb", 0.6209, 0.888, 0.427], ["Sb", 0.8646, 0.6255, 0.4078], ["Ga", 0.9962, 0.2432, 0.3675], ["Ga", 0.2447, 0.999, 0.3718], ["Ga", 0.0023, 0.7495, 0.368], ["Ga", 0.2486, 0.5024, 0.3705], ["Ga", 0.4968, 0.2443, 0.3698], ["Ga", 0.7498, 0.0049, 0.3735], ["Ga", 0.5124, 0.7591, 0.3719], ["Ga", 0.7353, 0.4915, 0.3694], ["Sb", 0.125, 0.125, 0.3236], ["Sb", 0.375, 0.375, 0.3236], ["Sb", 0.125, 0.625, 0.3236], ["Sb", 0.375, 0.875, 0.3236], ["Sb", 0.625, 0.125, 0.3236], ["Sb", 0.875, 0.375, 0.3236], ["Sb", 0.625, 0.625, 0.3236], ["Sb", 0.875, 0.875, 0.3236], ["Ga", 0.0, 0.0, 0.2773], ["Ga", 0.25, 0.25, 0.2773], ["Ga", 0.0, 0.5, 0.2773], ["Ga", 0.25, 0.75, 0.2773], ["Ga", 0.5, 0.0, 0.2773], ["Ga", 0.75, 0.25, 0.2773], ["Ga", 0.5, 0.5, 0.2773], ["Ga", 0.75, 0.75, 0.2773], ["Sb", 0.125, 0.375, 0.2311], ["Sb", 0.375, 0.125, 0.2311], ["Sb", 0.125, 0.875, 0.2311], ["Sb", 0.375, 0.625, 0.2311], ["Sb", 0.625, 0.375, 0.2311], ["Sb", 0.875, 0.125, 0.2311], ["Sb", 0.625, 0.875, 0.2311], ["Sb", 0.875, 0.625, 0.2311], ["Ga", 0.0, 0.25, 0.1849], ["Ga", 0.25, 0.0, 0.1849], ["Ga", 0.0, 0.75, 0.1849], ["Ga", 0.25, 0.5, 0.1849], ["Ga", 0.5, 0.25, 0.1849], ["Ga", 0.75, 0.0, 0.1849], ["Ga", 0.5, 0.75, 0.1849], ["Ga", 0.75, 0.5, 0.1849], ["Sb", 0.125, 0.125, 0.1387], ["Sb", 0.375, 0.375, 0.1387], ["Sb", 0.125, 0.625, 0.1387], ["Sb", 0.375, 0.875, 0.1387], ["Sb", 0.625, 0.125, 0.1387], ["Sb", 0.875, 0.375, 0.1387], ["Sb", 0.625, 0.625, 0.1387], ["Sb", 0.875, 0.875, 0.1387], ["Ga", 0.001, 0.0003, 0.0915], ["Ga", 0.2522, 0.2523, 0.0918], ["Ga", 0.0003, 0.502, 0.0926], ["Ga", 0.2499, 0.7461, 0.0926], ["Ga", 0.498, 0.0085, 0.0921], ["Ga", 0.7536, 0.2507, 0.0906], ["Ga", 0.5097, 0.4864, 0.089], ["Ga", 0.7408, 0.7599, 0.0959], ["Sb", 0.1257, 0.3746, 0.0445], ["Sb", 0.3834, 0.1385, 0.0435], ["Sb", 0.1177, 0.8651, 0.0456], ["Sb", 0.3699, 0.6177, 0.0455], ["Sb", 0.6295, 0.3548, 0.0391], ["Sb", 0.8848, 0.1279, 0.0418], ["Sb", 0.6331, 0.8923, 0.0484], ["Sb", 0.867, 0.636, 0.0532], ["Ga", 0.0385, 0.2265, 0.9957], ["Ga", 0.2323, 0.0153, 0.011], ["Ga", 0.9498, 0.7816, 0.0039], ["Ga", 0.228, 0.5136, 0.9961], ["Ga", 0.4653, 0.2159, 0.9707], ["Ga", 0.7762, 0.9865, 0.9968], ["Ga", 0.5137, 0.7468, 0.0131], ["Ga", 0.7793, 0.4878, 0.0073], ["Ta", 0.3831, 0.629, 0.6615], ["O", 0.4904, 0.3978, 0.736], ["Y", 0.4823, 0.0433, 0.6785], ["Y", 0.9068, 0.2722, 0.8882], ["O", 0.4719, 0.8673, 0.8943], ["Ta", 0.5017, 0.9345, 0.8447], ["O", 0.0889, 0.4158, 0.633], ["O", 0.8751, 0.1057, 0.726], ["Y", 0.9437, 0.6786, 0.5271], ["Ta", 0.9572, 0.0211, 0.8579], ["O", 0.4788, 0.6166, 0.9381], ["Ta", 0.2342, 0.9894, 0.8001], ["Ta", 0.6104, 0.8654, 0.7622], ["O", 0.2, 0.1381, 0.5815], ["Ta", 0.9822, 0.0425, 0.7602], ["O", 0.4597, 0.429, 0.6485], ["O", 0.674, 0.7649, 0.6236], ["O", 0.2295, 0.9682, 0.7456], ["O", 0.0393, 0.5594, 0.4899], ["O", 0.6506, 0.3872, 0.5715], ["Y", 0.0865, 0.6013, 0.6558], ["O", 0.1371, 0.1138, 0.9884], ["O", 0.1206, 0.4286, 0.8526], ["O", 0.0398, 0.2258, 0.6752], ["Y", 0.0653, 0.1366, 0.5376], ["O", 0.5511, 0.8915, 0.7115], ["Ta", 0.9774, 0.8486, 0.6034], ["O", 0.6725, 0.498, 0.7289], ["Y", 0.3466, 0.2005, 0.55], ["Ta", 0.9731, 0.3569, 0.6721], ["O", 0.8906, 0.5889, 0.7561], ["O", 0.8647, 0.162, 0.5786], ["O", 0.8772, 0.9247, 0.6437], ["O", 0.4293, 0.3872, 0.8824], ["O", 0.6926, 0.739, 0.9066], ["O", 0.3857, 0.0631, 0.8846], ["O", 0.26, 0.5389, 0.6584], ["O", 0.6935, 0.6027, 0.5782], ["O", 0.7044, 0.2672, 0.7625], ["O", 0.269, 0.1308, 0.8042], ["Y", 0.5375, 0.1796, 0.7697], ["Ta", 0.4485, 0.4669, 0.9315], ["O", 0.9725, 0.6964, 0.9577], ["Ta", 0.3957, 0.2159, 0.8796], ["O", 0.2731, 0.9766, 0.9549], ["O", 0.9815, 0.4313, 0.9046], ["O", 0.7556, 0.6772, 0.5061], ["O", 0.2513, 0.9136, 0.595], ["O", 0.7279, 0.2673, 0.8849], ["Y", 0.7125, 0.8836, 0.6675], ["O", 0.7188, 0.0728, 0.9546], ["Ta", 0.5574, 0.5591, 0.7636], ["Y", 0.896, 0.7528, 0.7312], ["Y", 0.8066, 0.4291, 0.769], ["O", 0.2154, 0.2117, 0.5064], ["Ta", 0.0538, 0.5544, 0.7571], ["O", 0.1058, 0.5241, 0.9595], ["O", 0.3206, 0.98, 0.6733], ["O", 0.9361, 0.6163, 0.8865], ["O", 0.0104, 0.1905, 0.848], ["O", 0.8418, 0.0955, 0.8883], ["O", 0.0049, 0.9098, 0.7327], ["O", 0.5945, 0.7077, 0.7613], ["O", 0.0552, 0.2508, 0.9379], ["O", 0.0714, 0.0081, 0.8944], ["O", 0.489, 0.5873, 0.7019], ["O", 0.5792, 0.8241, 0.8222], ["Y", 0.9513, 0.0874, 0.6397], ["Ta", 0.7534, 0.1986, 0.7116], ["Ta", 0.642, 0.626, 0.9367], ["O", 0.4939, 0.3802, 0.9723], ["Y", 0.5013, 0.4785, 0.5803], ["Y", 0.1735, 0.8666, 0.6927], ["O", 0.8874, 0.0405, 0.8033], ["O", 0.8913, 0.3568, 0.6223], ["O", 0.5188, 0.8681, 0.5625], ["O", 0.2372, 0.6948, 0.5054], ["O", 0.4136, 0.5494, 0.7808], ["Ta", 0.9872, 0.5078, 0.8466], ["O", 0.0833, 0.9791, 0.8132], ["O", 0.7531, 0.8712, 0.7451], ["O", 0.6772, 0.5214, 0.651], ["O", 0.0871, 0.1556, 0.7583], ["Ta", 0.7692, 0.6343, 0.6287], ["O", 0.7848, 0.5654, 0.9513], ["O", 0.3283, 0.4088, 0.4838], ["Ta", 0.9926, 0.4392, 0.5814], ["O", 0.8543, 0.3384, 0.7104], ["O", 0.8854, 0.5096, 0.5504], ["O", 0.6354, 0.1026, 0.7156], ["O", 0.4369, 0.6326, 0.6102], ["O", 0.7312, 0.1979, 0.501], ["O", 0.4989, 0.232, 0.8347], ["Ta", 0.5798, 0.4376, 0.6845], ["Y", 0.1649, 0.3839, 0.9145], ["O", 0.2997, 0.3416, 0.7935], ["O", 0.1031, 0.5465, 0.5714], ["O", 0.5322, 0.5133, 0.5152], ["O", 0.9068, 0.8233, 0.4848], ["O", 0.1119, 0.9824, 0.5072], ["O", 0.4144, 0.1442, 0.7275], ["Y", 0.1956, 0.5286, 0.5143], ["O", 0.8583, 0.8745, 0.9732], ["Y", 0.1375, 0.2724, 0.8128], ["O", 0.8385, 0.4023, 0.4765], ["Ta", 0.7787, 0.0953, 0.5379], ["Ta", 0.2518, 0.0415, 0.6246], ["O", 0.2399, 0.2453, 0.8734], ["O", 0.1232, 0.0217, 0.6593], ["O", 0.3548, 0.9135, 0.8223], ["Y", 0.2433, 0.1554, 0.714], ["O", 0.9117, 0.4361, 0.9843], ["Ta", 0.9556, 0.5415, 0.9459], ["O", 0.5427, 0.2123, 0.9154], ["O", 0.4978, 0.0559, 0.9629], ["O", 0.6465, 0.3014, 0.6754], ["Y", 0.7198, 0.4922, 0.5234], ["Y", 0.7279, 0.2693, 0.6094], ["O", 0.86, 0.4226, 0.8382], ["Ta", 0.5451, 0.0111, 0.5759], ["O", 0.3469, 0.8811, 0.4852], ["O", 0.6154, 0.0284, 0.8696], ["O", 0.3594, 0.3604, 0.5786], ["O", 0.2873, 0.1882, 0.6521], ["O", 0.7957, 0.1612, 0.6574], ["O", 0.8045, 0.7185, 0.6785], ["O", 0.0356, 0.3242, 0.5508], ["O", 0.2732, 0.3427, 0.7095], ["O", 0.5515, 0.0021, 0.7883], ["O", 0.0107, 0.4183, 0.7841], ["O", 0.8579, 0.7579, 0.5843], ["Y", 0.1822, 0.1128, 0.9243], ["O", 0.7031, 0.9593, 0.5455], ["O", 0.5989, 0.9856, 0.631], ["Y", 0.6061, 0.3771, 0.8575], ["O", 0.2077, 0.5277, 0.7532], ["O", 0.9059, 0.0505, 0.5096], ["O", 0.0314, 0.4756, 0.7035], ["O", 0.4423, 0.8334, 0.976], ["O", 0.9169, 0.5744, 0.6292], ["O", 0.9008, 0.8827, 0.8635], ["O", 0.465, 0.0668, 0.5243], ["O", 0.057, 0.7886, 0.558], ["O", 0.3403, 0.2301, 0.9375], ["O", 0.6099, 0.4856, 0.9084], ["Ta", 0.68, 0.1263, 0.9051], ["Ta", 0.419, 0.9448, 0.9412], ["Y", 0.8644, 0.7785, 0.9116], ["O", 0.3042, 0.7491, 0.6764], ["O", 0.0651, 0.7837, 0.6436], ["Y", 0.6722, 0.7769, 0.5573], ["O", 0.6451, 0.1414, 0.5742], ["O", 0.0653, 0.6838, 0.7195], ["O", 0.0112, 0.9923, 0.5871], ["O", 0.6355, 0.489, 0.8059], ["Ta", 0.3296, 0.4297, 0.7524], ["O", 0.6294, 0.6698, 0.9903], ["Y", 0.2783, 0.3619, 0.6397], ["O", 0.4152, 0.0751, 0.6026], ["O", 0.0456, 0.6176, 0.8112], ["O", 0.2976, 0.4714, 0.9469], ["Y", 0.2147, 0.8603, 0.5352]]}, "definitions": "The barrier for holes is the channel's valence edge less the insulator's, and that for electrons is the insulator's conduction edge less the channel's. By our own rule, the glass's valence edge passes over one filled level for every 20 anions, which in oxides usually puts it 0.2 to 0.7 eV under the highest, and with nitrogen can put it further. Its conduction edge passes over up to as many empty levels that are spread over fewer than ten atoms.", "run_times": ["r²SCAN and HSE06 on the channel's crystal in our DFT code (8 atoms): 64 s on 16 vCPUs (AMD EPYC).", "melt, quench and vibrations of the glass with PET-MAD, 6 runs (96 atoms): 1,339 to 1,531 s each on 4 vCPUs (AMD EPYC).", "r²SCAN relaxation of the glass in our DFT code, 6 runs (96 atoms): 94 to 526 s each on 16 vCPUs (AMD EPYC, Intel Xeon).", "levels of the glass in our DFT code, once with HSE06 and twice with dielectric-dependent PBE0, 6 runs (96 atoms): 187 to 313 s each on 16 vCPUs (AMD EPYC, Intel Xeon).", "melt and quench of the insulator on the channel with PET-MAD, 10 runs (250 atoms): 611 to 1,445 s each on 16 vCPUs (AMD EPYC, Intel Xeon).", "r²SCAN relaxation of the stack in our DFT code, 10 runs (250 atoms): 317 to 1,042 s each on 16 vCPUs (AMD EPYC, Intel Xeon)."]}